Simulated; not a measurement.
{"formula": "C4H12Br4PtS2", "space_group": "P2_1/c", "property": "Bader charges", "method": {"name": "r²SCAN+rVV10, with Bader's analysis of the density", "program": "our DFT code", "known_error": "In our tests on over 100 crystals, our DFT code's and VASP's mean charges of an element differed by 0.01 e in the median, and by about 0.3 e at most, in perchlorates, where our DFT code's match a calculation with all the electrons."}, "notes": ["A Bader charge is not an oxidation state: in a salt it's usually smaller, and in an alloy it also counts how the atoms share the space.", "Our own script averages the atoms' charges, and gives any maximum of the density on a bond between two like atoms of a non-metal or metalloid to those atoms.", "The values leave out spin–orbit coupling."], "caution": "The crystal's structure or ground state is in some doubt; see the notes after the results.", "values": {"mean_charges_e": {"Pt": 0.61, "C": -0.16, "H": 0.09, "S": 0.19, "Br": -0.35}, "mean_basin_volumes_Å3": {"Pt": 16.2, "C": 10.4, "H": 6.1, "S": 18.3, "Br": 35.9}}, "structure": {"cell": {"a": 7.199, "b": 7.057, "c": 13.12, "beta": 111.14}, "sites": [["Pt", "2a", 0, 0, 0], ["C", "4e", 0.2721, 0.2225, 0.3938], ["C", "4e", 0.298, 0.1147, 0.5975], ["H", "4e", 0.1814, 0.2211, 0.8143], ["H", "4e", 0.2292, 0.1104, 0.6589], ["H", "4e", 0.3196, 0.0793, 0.3834], ["H", "4e", 0.3351, 0.5293, 0.0812], ["H", "4e", 0.3984, 0.1858, 0.9351], ["H", "4e", 0.4273, 0.2076, 0.6226], ["S", "4e", 0.1148, 0.1967, 0.472], ["Br", "4e", 0.1522, 0.6784, 0.385], ["Br", "4e", 0.2957, 0.5764, 0.6649]], "relaxed_in": "r²SCAN+rVV10", "starting_structure": "a measured one from the Crystallography Open Database"}, "ground_state": {"method": "r²SCAN+rVV10", "program": "our DFT code", "energy_above_hull_meV_per_atom": 0, "magnetic_order": "none"}, "notes_on_the_results": {"notes": ["The remaining notes are on the crystal's structure and ground state.", "In our tests on crystals of molecules, so narrow a gap in r²SCAN+rVV10 was typically 25 to 40% narrower than HSE06's."]}, "run_times": {"this_property": ["Our DFT code, r²SCAN+rVV10 single point with Bader charges (46 atoms, 72 k-points): 22 s on 16 vCPUs (AMD EPYC)."]}}